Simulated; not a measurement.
{"formula": "InGa7O12", "space_group": "P-1", "property": "a calculation that gave no result", "of": {"calculation": "band gap's change with temperature"}, "method": {"name": "the non-adiabatic theory of Allen, Heine and Cardona, with r²SCAN's electrons and harmonic phonons from displaced atoms in a supercell", "program": "VASP 6.6.1, and our DFT code for the ground state and the response to a field"}, "notes": ["The remaining notes are on the crystal's structure and ground state.", "The gap in r²SCAN is typically 20 to 30% too narrow, by our tests."], "structure": {"cell": {"a": 7.648, "b": 7.747, "c": 8.508, "alpha": 72.23, "beta": 75.52, "gamma": 67.08}, "sites": [["In", "2i", 0.0227, 0.2895, 0.2882], ["Ga", "2i", 0.0923, 0.0959, 0.7071], ["Ga", "2i", 0.1645, 0.6662, 0.0469], ["Ga", "2i", 0.2274, 0.4593, 0.4589], ["Ga", "2i", 0.2801, 0.0402, 0.0355], ["Ga", "2i", 0.3498, 0.8414, 0.4509], ["Ga", "2i", 0.4175, 0.4071, 0.7948], ["Ga", "2i", 0.4774, 0.2107, 0.2099], ["O", "2i", 0.0352, 0.3173, 0.536], ["O", "2i", 0.0561, 0.2724, 0.0384], ["O", "2i", 0.1259, 0.8711, 0.1334], ["O", "2i", 0.1369, 0.8988, 0.6093], ["O", "2i", 0.2163, 0.4606, 0.6877], ["O", "2i", 0.2259, 0.4456, 0.2201], ["O", "2i", 0.3023, 0.0197, 0.8104], ["O", "2i", 0.3021, 0.0537, 0.2687], ["O", "2i", 0.3708, 0.6182, 0.8786], ["O", "2i", 0.3724, 0.6361, 0.3702], ["O", "2i", 0.4452, 0.2248, 0.4411], ["O", "2i", 0.4649, 0.1912, 0.973]], "relaxed_in": "r²SCAN", "starting_structure": "an ordered model of a disordered alloy, made by putting other elements into a structure from the Materials Project or the Crystallography Open Database and relaxing it with the learned potential PET-OMat"}, "ground_state": {"method": "r²SCAN", "program": "our DFT code", "energy_above_hull_meV_per_atom": 7, "magnetic_order": "none"}, "notes_on_the_results": {"notes": ["In VASP's runs for the vibrations, its electrons didn't reach self-consistency within our tolerance and number of steps."]}, "run_times": {"this_calculation": ["Our DFT code, r²SCAN single point, 8 runs (40 atoms): from 17 s (48 k-points) to 29 s (100 k-points) on 16 vCPUs (AMD EPYC), summing to 3.4 min.", "Our DFT code, r²SCAN DFPT permittivity and Born charges with their ground state (40 atoms, 48 k-points, further k-points of its own for the field's response): 3.6 min on 16 vCPUs (AMD EPYC).", "The learned potential PET-OMAD, relaxation, and quasi-harmonic phonons in supercells (40-atom unit cell): 17 min on 16 vCPUs (AMD EPYC).", "Our DFT code, r²SCAN single point with band energies, 7 runs (40 atoms, 3×3×3 k-mesh, bands at 54 k-points): 20 to 24 s each on 16 vCPUs (AMD EPYC), summing to 2.5 min.", "The learned potential PET-MAD, relaxation, and quasi-harmonic phonons in supercells (40-atom unit cell): 16 min on 16 vCPUs (AMD EPYC)."]}}